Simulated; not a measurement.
{"film": "amorphous Ga–Zn oxide (Ga:Zn = 1:1)", "defect": "one H in an oxygen vacancy", "method": "Plane-wave PAW DFT in VASP 6.6.1, with the potentials In_d, Ga_d_GW, Zn, O and H, at 450 eV, in a periodic amorphous cell of about 72 metal atoms, made self-consistent at the one k-point (¼, ¼, ¼). Each run begins with a rough one in PBEsol, which in a charged cell gives a BRMIX warning, as it starts from neutral atoms. Every run is a single point at a structure that r²SCAN relaxed in our DFT code, in a cell that a learned potential had quenched. A defect's structure is a minimum from a search about one site. It needn't be the lowest there, nor its charge the stable one. The cell has one defect for about 100 O, and a uniform background cancels any charge. Its O are matched to the perfect film's by the least movement, which also names any vacant site, and a distance from the defect is from the nearest of that site and its H. r²SCAN and LAK are meta-GGAs, and HSE06 is a screened hybrid. A shift is a core electron's binding energy, as XPS sees it, less its element's mean in the perfect cell. An initial-state shift has no hole, and is that of the depth of r²SCAN's 1s level, for the metals too. A shift with the hole comes from the cost in total energy of taking an electron from one atom's O 1s, In 3d, Ga 2p or Zn 2p shell and out of the cell, while the valence electrons relax, without spin, and the atoms and the other core electrons are held. That cost less the 1s level's depth is set against its mean over eight O, or two atoms of that metal, drawn at random from the perfect cell, and the difference is added to the initial-state shift. A defect's cell is aligned with the perfect one on the levels of the half of the atoms that lie furthest from the defect. The atoms described are any hydroxyl's O, the nearest metal to any H on metal and, where electrons are trapped, the nearby metal or pair of metals whose spheres gain most s electrons in r²SCAN. Beside an H, those must also match the metals that hold the electrons in our DFT code. If that leaves no O or no metal, the most changed one is added, which is that within 4 Å whose 1s level the defect moves most, up or down. In, Ga and Zn count as bonded to O within 2.65, 2.35 and 2.5 Å, and to H within 2.45, 2.2 and 2.25, and H to O within 1.3.", "film's_making": "The film is modelled by 8 cubic, periodic and stoichiometric cells of 162 atoms, with no surface and no hydrogen of their own. A learned potential cooled each from a melt, at 10 K/ps from 1,900 to 700 K, at no pressure. r²SCAN relaxed the cells to zero pressure, though a cube keeps a shear stress of about 1 GPa, and aged them: it put a vacancy (neutral, and +2) or a proton at each O, or a hydride beside each metal atom, relaxed, undid that and relaxed again, and kept any form that was over 0.04 eV lower with no O–O or metal–metal bond. A wider search can still find lower ones. A sputtered or ALD film isn't made so, and its structure may differ.", "known_errors": "An initial-state shift can have the wrong sign beside a defect: in our first 450 or so defects, r²SCAN's hole added 0.4 to 1.0 eV at a hydroxyl, and took 0.3 to 1.0 eV from a metal with trapped electrons, 0.2 ± 0.1 from a hydride's metal and 0.1 ± 0.2 from an O beside a vacancy. Beside a charged defect that was alone, with no free carriers, the shifts would be roughly 0.2 eV higher for each positive charge and lower for each negative one, which can be 100% of them, and that isn't added. The few drawn atoms leave the zero of the shifts with a hole unsure by about 0.04 eV, or 8% of a shift of 0.5 eV. In five defects' cells, a cutoff of 600 eV or four k-points moved r²SCAN's shifts by at most 0.01 eV, or 2% of their mean size. Between gases, such shifts were within about 5% of those of PySCF with all electrons, though each metal had only two or three gases. No larger cell was tried, and no second code has repeated a film.", "lab_check": "Against hydroxyls' measured O 1s shifts in eight crystalline hydroxides and oxyhydroxides, r²SCAN's were 14% (0.16 eV) off on average, mostly too small, which passes our bar of 25%. LAK's and HSE06's were 12% off. In amorphous InGaZnO₄, ZnGa₂O₄ and ZnAl₂O₄, seven separations of O 1s from a metal's line, less the same in that metal's own oxide, were 92% (0.23 eV) off in r²SCAN, which misses that bar, though the sources themselves scatter by 0.1 to 0.3 eV. The shifts of metal–metal bonds in GaSe and InSe had the right sign and were 33% too small, but are too few for a test. No shift at a vacancy or a hydride was checked.", "series": "XPS shifts: single H atoms in oxygen vacancies in amorphous Ga–Zn oxide (Ga:Zn = 1:1)", "cell": {"name": "cell 3, site 128", "atoms_with_no_defect": "Ga36 Zn36 O90", "side_Å": 12.71, "film's_density_g/cm³": 5.17}, "charge": "+1", "hydrogen_is": "H on metal", "metals_about_the_vacant_site_in_the_perfect_film": "GaZn3", "atoms_within_4_Å_of_the_defect_or_described_below,_by_their_numbers_in_this_cell,_xyz_in_Å": "the vacant site: 0.36 -0.48 0.71; H 161: 0.00 0.00 0.00; O 75: 1.43 -0.17 1.74; Zn 66: -0.83 -0.99 -0.84; Zn 44: 0.26 1.53 0.90; Ga 4: 2.13 -1.60 0.82; Zn 37: -0.29 -0.68 2.70; O 158: 0.39 2.44 -0.83; O 150: -2.68 -0.21 -0.67; O 90: -1.60 1.78 1.49; O 130: 2.88 -0.61 -0.59; O 135: -2.04 -1.02 2.13; O 124: 1.50 -3.05 -0.04; O 134: 1.01 -0.05 -2.75; Ga 32: -2.71 0.36 1.12; Ga 5: 1.13 1.73 -2.34; O 118: 0.47 -2.41 3.17; O 101: -0.66 -2.65 -1.59; Ga 6: 1.95 0.81 3.27; O 132: 1.05 2.44 2.44; O 100: 0.28 0.61 4.15; Ga 26: 2.55 -1.00 -2.40; O 121: -1.53 1.25 -3.13; Ga 23: -1.06 3.54 -1.03; O 149: 3.51 -2.45 1.72; Ga 28: 3.81 1.03 -0.46; Ga 1: -3.09 1.15 -2.18; Zn 45: -0.55 -0.28 -3.91; O 131: -2.70 2.73 -1.11", "atoms": [{"line": "O 1s of atom 130", "is": "the most changed O within 4 Å", "neighbours_(and_how_many_O_each_metal_has)": "Ga at 1.88 Å (4 O), Ga at 1.88 Å (4 O), Ga at 1.89 Å (4 O)", "from_the_defect_Å": 2.84, "in_the_perfect_film": "Ga at 1.83 Å (4 O), Ga at 1.90 Å (5 O), Ga at 1.99 Å (5 O), Zn at 2.21 Å (4 O)", "moved_from_there_Å": 0.28, "initial-state_shift_in_r²SCAN_eV": 0.48, "of_which_the_change_from_the_perfect_film_eV": 0.63, "shift_with_the_hole_eV": {"r²SCAN": 0.54, "LAK": 0.56, "HSE06": 0.59}}, {"line": "Zn 2p of atom 66", "is": "the nearest metal to an H on metal", "neighbours": "O at 1.83 and 2.01 Å; H at 1.54 Å; nearest metal Ga at 3.03 Å", "from_the_defect_Å": 1.54, "in_the_perfect_film": "O at 1.84, 1.90 and 1.97 Å; nearest metal Ga at 3.05 Å", "moved_from_there_Å": 0.25, "initial-state_shift_in_r²SCAN_eV": 0.99, "of_which_the_change_from_the_perfect_film_eV": 0.37, "shift_with_the_hole_eV": {"r²SCAN": 0.64, "LAK": 0.64, "HSE06": 0.61}}], "other_atoms_within_4_Å": {"columns": "the atom (and its neighbours), its distance from the defect in Å, its initial-state shift in r²SCAN, and the change in that from the perfect film, in eV", "rows": ["O 75 (Ga2Zn2, was Ga3Zn) 1.51 0.21 0.09", "Zn 44 (4 O and 1 H, was 4 O) 1.79 0.19 0.28", "Ga 4 (4 O, was 5 O) 2.10 0.00 0.27", "Zn 37 (4 O) 2.11 0.11 0.07", "O 158 (Ga2Zn) 2.61 0.14 -0.05", "O 150 (Ga2Zn2) 2.77 0.34 -0.12", "O 90 (Ga2Zn) 2.82 -0.28 0.03", "O 135 (GaZn2) 2.84 -0.10 0.11", "O 124 (Ga2Zn) 2.91 -0.40 0.44", "O 134 (Ga2Zn) 2.93 0.20 -0.04", "Ga 32 (4 O) 2.96 -0.30 -0.01", "Ga 5 (4 O) 3.12 -0.13 0.07", "O 118 (GaZn2) 3.13 -0.15 -0.30", "O 101 (GaZn2) 3.16 -0.35 0.05", "Ga 6 (5 O) 3.27 -0.09 0.01", "O 132 (GaZn3) 3.47 -0.52 -0.19", "O 100 (GaZn3) 3.61 -0.05 -0.20", "Ga 26 (4 O) 3.65 0.47 0.19", "O 121 (GaZn2) 3.70 -0.69 -0.02", "Ga 23 (4 O) 3.84 0.13 -0.06", "O 149 (Ga2Zn) 3.84 0.20 0.50", "Ga 28 (4 O, was 5 O) 3.94 0.38 0.41", "Ga 1 (5 O) 3.95 -0.24 -0.10", "Zn 45 (4 O) 3.96 -0.33 0.01", "O 131 (Ga2Zn) 4.00 -0.16 -0.08"]}, "initial-state_shifts_in_r²SCAN_of_the_cell's_89_O": {"mean_change_from_the_perfect_film_of_the_15_within_4_Å_eV": 0.06, "greatest_eV": {"here": 1.14, "at_the_same_sites_in_the_perfect_film": 1.06}, "number_over_+0.8_eV": {"here": 4, "at_the_same_sites_in_the_perfect_film": 5}}, "rough_addition_to_the_shifts_beside_the_defect_if_it_were_alone,_with_no_background_or_free_carriers,_as_a_point_charge_in_the_film's_calculated_static_permittivity_eV": 0.24, "mean_seconds_for_one_hole_on_16_vCPUs,_with_the_last_two_starting_from_r²SCAN's_orbitals": {"the start in PBEsol": 524, "r²SCAN": 498, "LAK": 517, "HSE06": 4042}, "run_times": ["r²SCAN ground state, with core levels and field gradients, in VASP, 2 runs (162 atoms): 355 to 385 s each on 16 vCPUs (AMD EPYC, Intel Xeon).", "single points with a core hole in r²SCAN, then LAK, then HSE06, in VASP, 2 runs (162 atoms): 3,866 to 7,301 s each on 16 vCPUs (AMD EPYC).", "LAK ground state, with core levels and field gradients, in VASP (162 atoms): 710 s on 16 vCPUs (AMD EPYC).", "HSE06 ground state, with core levels and field gradients, in VASP (162 atoms): 2,909 s on 16 vCPUs (AMD EPYC)."]}